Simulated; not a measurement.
{"formula": "CaYAgS3", "space_group": "C2/m", "property": "infrared spectrum", "method": {"name": "r²SCAN, from the harmonic vibrations at Γ and the Born charges", "program": "dft", "known_error": "In our tests of r²SCAN on 200 measured infrared and Raman lines of 41 crystals, half of the frequencies were within 1.6% and nine in ten within 7%, soft ones worst, but no intensity was compared with a measurement."}, "notes": ["By symmetry, the optical modes are 10Ag + 5Bg, seen in Raman spectra alone; and 6Au + 12Bu, seen in infrared spectra alone.", "Only a few kinds of bond are examined in naming a mode's motion, so it may also stretch others.", "The lines are at their harmonic, transverse frequencies, and a negative one is imaginary. Stability away from Γ wasn't calculated. Intensities are areas, averaged over directions and for a mole of the formula as it's written. A relative one has the largest as 100, and is null where symmetry forbids the line. Brackets give the direction of the field that is absorbed. Only the main shares of the kinetic energy are given.", "The remaining notes are on the crystal's structure and ground state.", "r²SCAN puts Cu's and Ag's filled d levels too high, so such a compound's gap is typically 0.6 to 1.1 eV too narrow, and can close."], "caution": "Some of these results are doubtful; see the notes after them.", "structure": {"cell": {"a": 17.176, "b": 3.88, "c": 8.197, "beta": 103.94}, "sites": [["Ag", "4i", 0.0249, 0, 0.7146], ["Ca", "4i", 0.369, 0, 0.9288], ["Y", "4i", 0.3348, 0, 0.4094], ["S", "2a", 0, 0, 0], ["S", "2d", 0, 0.5, 0.5], ["S", "4i", 0.1711, 0, 0.3538], ["S", "4i", 0.1826, 0, 0.8327]], "relaxed_in": "r²SCAN", "starting_structure": "a calculated one from the Open Quantum Materials Database"}, "values": {"infrared_active_lines": 18, "strongest_line_cm-1": 191, "its_intensity_km_per_mol": 887, "total_intensity_km_per_mol": 2764, "highest_polar_longitudinal_frequency_cm-1": 335, "lines": [{"frequency_cm-1": -18, "symmetry": "Au (∥ b)", "relative_intensity": 0, "raman_active": false, "kinetic_energy": "Ag 58%, S 22%"}, {"frequency_cm-1": 54, "symmetry": "Bu (⊥ b)", "relative_intensity": 0, "raman_active": false, "kinetic_energy": "Ag 58%, S 19%, Y 17%"}, {"frequency_cm-1": 55, "symmetry": "Ag", "relative_intensity": null, "raman_active": true, "kinetic_energy": "Ag 96%"}, {"frequency_cm-1": 65, "symmetry": "Bg", "relative_intensity": null, "raman_active": true, "kinetic_energy": "Ag 100%"}, {"frequency_cm-1": 66, "symmetry": "Bu (⊥ b)", "relative_intensity": 0, "raman_active": false, "kinetic_energy": "Ag 55%, S 18%, Y 18%"}, {"frequency_cm-1": 70, "symmetry": "Au (∥ b)", "relative_intensity": 0, "raman_active": false, "kinetic_energy": "S 49%, Y 29%, Ca 18%"}, {"frequency_cm-1": 87, "symmetry": "Ag", "relative_intensity": null, "raman_active": true, "kinetic_energy": "Y 54%, Ca 28%, S 17%"}, {"frequency_cm-1": 87, "symmetry": "Bg", "relative_intensity": null, "raman_active": true, "kinetic_energy": "Y 72%, S 20%"}, {"frequency_cm-1": 94, "symmetry": "Bu (⊥ b)", "relative_intensity": 2, "raman_active": false, "kinetic_energy": "Ca 58%, Y 24%, S 17%"}, {"frequency_cm-1": 119, "symmetry": "Bg", "relative_intensity": null, "raman_active": true, "kinetic_energy": "Ca 89%"}, {"frequency_cm-1": 124, "symmetry": "Ag", "relative_intensity": null, "raman_active": true, "kinetic_energy": "Ag 72%, Ca 17%"}, {"frequency_cm-1": 145, "symmetry": "Ag", "relative_intensity": null, "raman_active": true, "kinetic_energy": "Y 48%, Ca 23%, Ag 18%"}, {"frequency_cm-1": 149, "symmetry": "Au (∥ b)", "relative_intensity": 5, "raman_active": false, "kinetic_energy": "Ca 48%, S 43%"}, {"frequency_cm-1": 159, "symmetry": "Bu (⊥ b)", "relative_intensity": 40, "raman_active": false, "kinetic_energy": "Ca 53%, S 40%"}, {"frequency_cm-1": 164, "symmetry": "Ag", "relative_intensity": null, "raman_active": true, "kinetic_energy": "Ca 74%"}, {"frequency_cm-1": 171, "symmetry": "Bu (⊥ b)", "relative_intensity": 70, "raman_active": false, "kinetic_energy": "S 62%, Ca 26%"}, {"frequency_cm-1": 180, "symmetry": "Ag", "relative_intensity": null, "raman_active": true, "kinetic_energy": "Ca 40%, S 37%, Y 22%"}, {"frequency_cm-1": 188, "symmetry": "Bu (⊥ b)", "relative_intensity": 18, "raman_active": false, "kinetic_energy": "S 81%, Ca 15%"}, {"frequency_cm-1": 191, "symmetry": "Au (∥ b)", "relative_intensity": 100, "raman_active": false, "kinetic_energy": "S 64%, Y 27%"}, {"frequency_cm-1": 202, "symmetry": "Bu (⊥ b)", "relative_intensity": 19, "raman_active": false, "kinetic_energy": "S 76%, Y 17%", "motion": "stretches Ag–S"}, {"frequency_cm-1": 202, "symmetry": "Au (∥ b)", "relative_intensity": 2, "raman_active": false, "kinetic_energy": "S 99%"}, {"frequency_cm-1": 203, "symmetry": "Bg", "relative_intensity": null, "raman_active": true, "kinetic_energy": "S 88%"}, {"frequency_cm-1": 214, "symmetry": "Bg", "relative_intensity": null, "raman_active": true, "kinetic_energy": "S 91%"}, {"frequency_cm-1": 221, "symmetry": "Ag", "relative_intensity": null, "raman_active": true, "kinetic_energy": "S 71%, Y 20%"}, {"frequency_cm-1": 221, "symmetry": "Au (∥ b)", "relative_intensity": 0, "raman_active": false, "kinetic_energy": "S 93%", "motion": "stretches Ag–S"}, {"frequency_cm-1": 237, "symmetry": "Bu (⊥ b)", "relative_intensity": 23, "raman_active": false, "kinetic_energy": "S 68%, Y 30%"}, {"frequency_cm-1": 239, "symmetry": "Ag", "relative_intensity": null, "raman_active": true, "kinetic_energy": "S 77%, Y 20%"}, {"frequency_cm-1": 251, "symmetry": "Bu (⊥ b)", "relative_intensity": 19, "raman_active": false, "kinetic_energy": "S 79%", "motion": "stretches Ag–S"}, {"frequency_cm-1": 263, "symmetry": "Ag", "relative_intensity": null, "raman_active": true, "kinetic_energy": "S 77%, Y 19%"}, {"frequency_cm-1": 270, "symmetry": "Bu (⊥ b)", "relative_intensity": 2, "raman_active": false, "kinetic_energy": "S 93%"}, {"frequency_cm-1": 285, "symmetry": "Ag", "relative_intensity": null, "raman_active": true, "kinetic_energy": "S 93%"}, {"frequency_cm-1": 301, "symmetry": "Bu (⊥ b)", "relative_intensity": 5, "raman_active": false, "kinetic_energy": "S 96%"}, {"frequency_cm-1": 323, "symmetry": "Bu (⊥ b)", "relative_intensity": 4, "raman_active": false, "kinetic_energy": "S 92%", "motion": "stretches Ag–S"}]}, "ground_state": {"method": "r²SCAN", "program": "dft", "energy_above_hull_meV_per_atom": 45, "magnetic_order": "none"}, "notes_on_the_results": {"notes": ["The Born charges, as means over directions and each element's atoms, are 1.03 for Ag, 2.69 for Ca, 3.73 for Y and −2.49 for S. A line's dipole needn't follow from the mean Born charges, since their principal values run from 2.92 to 4.20 for Y and from −3.50 to −1.54 for S.", "The lowest vibration at Γ, at 18i cm⁻¹, is too near zero to tell whether the crystal would distort."]}, "run_times": {"this_property": ["r²SCAN DFPT Γ-point phonons, permittivity and Born charges with their ground state (12 atoms, 96 k-points, further k-points of its own for the field's response): 1.8 min on 16 vCPUs (Intel Xeon).", "r²SCAN DFPT Γ-point phonons with their ground state (12 atoms, 405 k-points): 69 s on 16 vCPUs (AMD EPYC).", "Together these used 48 vCPU-minutes."]}}